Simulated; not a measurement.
{"film": "amorphous In–Zn oxide (In:Zn = 1:5)", "defect": "one added H", "method": "Plane-wave PAW DFT in VASP 6.6.1, with the potentials In_d, Ga_d_GW, Zn, O and H, at 450 eV, in a periodic amorphous cell of about 72 metal atoms, made self-consistent at the one k-point (¼, ¼, ¼). Each run begins with a rough one in PBEsol, which in a charged cell gives a BRMIX warning, as it starts from neutral atoms. Every run is a single point at a structure that r²SCAN relaxed in our DFT code, in a cell that a learned potential had quenched. A defect's structure is a minimum from a search about one site. It needn't be the lowest there, nor its charge the stable one. The cell has one defect for about 100 O, and a uniform background cancels any charge. Its O are matched to the perfect film's by the least movement, which also names any vacant site, and a distance from the defect is from the nearest of that site and its H. The O K edge is the absorption of X-rays by one O's 1s electron, in the dipole approximation, as the mean of three polarisations. The cell is made self-consistent, without spin, with a whole 1s electron or half of one taken from that O and from the cell, in the meta-GGA r²SCAN or LAK. With that density held, the empty levels are found at four special k-points. A line's energy is its level, plus the cost in total energy of the whole hole in the same functional, plus one constant for each method, which puts crystalline ZnO's highest peak at 537.6 eV, the median of seven published spectra, which span 1.1 eV. Lines are Gaussians, 1 eV wide at half height, and there are no vibrations or excitations of a second electron. Everything is for 528 to 548 eV. The edge is where the cross-section first reaches 0.25 Mb, the mean energy is weighted by it, and a peak is a maximum that stands out by 3% of the highest. An initial-state shift is the depth of r²SCAN's 1s level with no hole, less the mean in the perfect cell. For that, the levels of the half of the atoms that lie furthest from the defect are aligned with the perfect cell's. The O is the hydroxyl's, or at a vacancy the one within 4 Å whose level the vacancy changes most, up or down. It's compared with the O at the same site of the perfect film. A film's spectrum would be the mean over all its O. The initial-state shifts aren't corrected for the charged defect's periodic images or background. In, Ga and Zn count as bonded to O within 2.65, 2.35 and 2.5 Å, and to H within 2.45, 2.2 and 2.25, and H to O within 1.3. Sites with no such form, which can be most of them, give no value. Two sites that lead to one form count once, and a quantity is over those that have it in all its methods.", "film's_making": "The film is modelled by 6 cubic, periodic and stoichiometric cells of 150 atoms, with no surface and no hydrogen of their own. A learned potential cooled each from a melt, at 30 K/ps from 1,900 to 700 K, at no pressure. Most compositions were cooled more slowly, but those like this one then tend to crystallise. 2 more of this film's cells were dropped for beginning to crystallise. r²SCAN relaxed the cells to zero pressure, though a cube keeps a shear stress of about 1 GPa, and aged them: it put a vacancy (neutral, and +2) or a proton at each O, or a hydride beside each metal atom, relaxed, undid that and relaxed again, and kept any form that was over 0.04 eV lower with no O–O or metal–metal bond. A wider search can still find lower ones. A sputtered or ALD film isn't made so, and its structure may differ.", "known_errors": "At three sites in r²SCAN with a whole hole, a 3×3×3 mesh in place of the four k-points changed the cross-section by 1% on average, and moved the edge and peaks by at most 0.1 eV, though a faint peak can come or go. No larger cell was tried, and no second code has repeated a spectrum.", "lab_check": "Six measured peaks of crystalline β-Ga₂O₃, In₂O₃ and Mg(OH)₂ were compared with our nearest ones. On the scale that we had fixed beforehand, from the highest peaks of ZnO and MgO, r²SCAN's with a whole hole were 1.0 eV off on average, or 30% of the peaks' spacing, which misses our bar of 15%. That matched different peaks of MgO, so after seeing the spectra we set the scale here on ZnO alone. On it the miss is 0.5 eV (15%) with a whole hole in either functional, which is no fresh test. Half a hole does as well on the oxides, but gives no separate first peak in the hydroxide. The heights weren't checked, and we found no measured spectrum of a film like these or of a defect.", "summary_of": "O K edges", "density_g/cm³": 5.92, "cells": 6, "the change from the perfect film in the edge of a hydroxyl's O at charge +1, in eV": {"values": 27, "how_many_of_those_are_of_a_form_that": {"leaves a lasting rearrangement of the film": 12, "lies over another that a wider search found at its site": 8}, "mean": {"r²SCAN, whole hole": 1.59, "r²SCAN, half a hole": 1.87, "LAK, whole hole": 1.67}, "standard_deviation": {"r²SCAN, whole hole": 0.36, "r²SCAN, half a hole": 0.35, "LAK, whole hole": 0.41}, "least": {"r²SCAN, whole hole": 0.64, "r²SCAN, half a hole": 1.29, "LAK, whole hole": 0.63}, "most": {"r²SCAN, whole hole": 2.21, "r²SCAN, half a hole": 2.6, "LAK, whole hole": 2.28}, "mean_by_the_atom's_neighbours,_or_for_a_hydroxyl's_H_by_its_O's": {"InZn2 (6 values)": {"r²SCAN, whole hole": 1.78, "r²SCAN, half a hole": 1.92, "LAK, whole hole": 1.91}, "Zn3 (19 values)": {"r²SCAN, whole hole": 1.54, "r²SCAN, half a hole": 1.88, "LAK, whole hole": 1.6}}}, "the change from the perfect film in the mean energy of a hydroxyl's O at charge +1, in eV": {"values": 27, "how_many_of_those_are_of_a_form_that": {"leaves a lasting rearrangement of the film": 12, "lies over another that a wider search found at its site": 8}, "mean": {"r²SCAN, whole hole": 1.04, "r²SCAN, half a hole": 1.5, "LAK, whole hole": 1.08}, "standard_deviation": {"r²SCAN, whole hole": 0.23, "r²SCAN, half a hole": 0.22, "LAK, whole hole": 0.24}, "least": {"r²SCAN, whole hole": 0.57, "r²SCAN, half a hole": 1.13, "LAK, whole hole": 0.63}, "most": {"r²SCAN, whole hole": 1.43, "r²SCAN, half a hole": 1.89, "LAK, whole hole": 1.49}, "mean_by_the_atom's_neighbours,_or_for_a_hydroxyl's_H_by_its_O's": {"InZn2 (6 values)": {"r²SCAN, whole hole": 1.12, "r²SCAN, half a hole": 1.54, "LAK, whole hole": 1.16}, "Zn3 (19 values)": {"r²SCAN, whole hole": 1.0, "r²SCAN, half a hole": 1.48, "LAK, whole hole": 1.04}}}, "the edge of a hydroxyl's O at charge +1, in eV": {"values": 27, "how_many_of_those_are_of_a_form_that": {"leaves a lasting rearrangement of the film": 12, "lies over another that a wider search found at its site": 8}, "mean": {"r²SCAN, whole hole": 533.38, "r²SCAN, half a hole": 533.51, "LAK, whole hole": 533.38}, "standard_deviation": {"r²SCAN, whole hole": 0.35, "r²SCAN, half a hole": 0.4, "LAK, whole hole": 0.38}, "least": {"r²SCAN, whole hole": 532.13, "r²SCAN, half a hole": 532.66, "LAK, whole hole": 531.99}, "most": {"r²SCAN, whole hole": 533.96, "r²SCAN, half a hole": 534.28, "LAK, whole hole": 534.0}, "mean_by_the_atom's_neighbours,_or_for_a_hydroxyl's_H_by_its_O's": {"InZn2 (6 values)": {"r²SCAN, whole hole": 533.38, "r²SCAN, half a hole": 533.29, "LAK, whole hole": 533.43}, "Zn3 (19 values)": {"r²SCAN, whole hole": 533.4, "r²SCAN, half a hole": 533.61, "LAK, whole hole": 533.37}}}, "the mean energy of a hydroxyl's O at charge +1, in eV": {"values": 27, "how_many_of_those_are_of_a_form_that": {"leaves a lasting rearrangement of the film": 12, "lies over another that a wider search found at its site": 8}, "mean": {"r²SCAN, whole hole": 539.51, "r²SCAN, half a hole": 540.14, "LAK, whole hole": 539.49}, "standard_deviation": {"r²SCAN, whole hole": 0.25, "r²SCAN, half a hole": 0.25, "LAK, whole hole": 0.27}, "least": {"r²SCAN, whole hole": 538.8, "r²SCAN, half a hole": 539.37, "LAK, whole hole": 538.76}, "most": {"r²SCAN, whole hole": 540.04, "r²SCAN, half a hole": 540.61, "LAK, whole hole": 540.05}, "mean_by_the_atom's_neighbours,_or_for_a_hydroxyl's_H_by_its_O's": {"InZn2 (6 values)": {"r²SCAN, whole hole": 539.5, "r²SCAN, half a hole": 540.08, "LAK, whole hole": 539.49}, "Zn3 (19 values)": {"r²SCAN, whole hole": 539.52, "r²SCAN, half a hole": 540.17, "LAK, whole hole": 539.49}}}}